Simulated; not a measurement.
{"formula": "Ni2PtUO8", "space_group": "Cmmm", "property": "band gap", "method": {"name": "HSE06, without phonons or spin–orbit coupling", "program": "dft"}, "notes": ["HSE06 exaggerates a metal's splitting of the spins, and can make a half-metal of one that really has no such gap, or no moments.", "The calculation keeps the crystal's symmetry, so it could miss a gap that needs orbitals or charges to order, or atoms to pair.", "Spin–orbit coupling, which is left out, can open a gap in a partly filled 4d or 5d shell.", "The remaining notes are on the crystal's structure and ground state.", "r²SCAN+U can choose the wrong magnetic order, or give one to a crystal that really has none."], "caution": "Some of these results are doubtful; see the notes after them.", "values": {"band_gap_eV": 0.0}, "structure": {"cell": {"a": 6.423, "b": 6.676, "c": 6.315}, "sites": [["Ni", "4k", 0, 0, 0.2385], ["Pt", "2b", 0.5, 0, 0], ["U", "2c", 0.5, 0, 0.5], ["O", "4g", 0.2011, 0, 0], ["O", "4h", 0.1914, 0, 0.5], ["O", "8n", 0, 0.302, 0.2376]], "relaxed_in": "r²SCAN+U (U = 2.4 eV on Ni and 1 eV on uranium)", "starting_structure": "a calculated one from the Alexandria database"}, "ground_state": {"method": "r²SCAN+U", "program": "dft", "energy_above_hull_meV_per_atom": 52, "band_gap_eV": 0.0, "band_gap_with_spin_orbit_eV": 0.0, "magnetic_order": "ferromagnetic"}, "notes_on_the_results": {"notes": ["It is a half-metal in HSE06: the minority spin has a gap of 1.22 eV, with the Fermi level about 0.1 eV above the gap's lower edge.", "In r²SCAN+U it is a half-metal too.", "The remaining notes are on the crystal's structure and ground state.", "The crystal comes out as a metal with its U, which suits insulators: a U favours moments, and an order of charges or orbitals that would open a gap can be missed."], "on_the_method": {"known_error": "In our tests HSE06 and r²SCAN disagreed on which magnets are half-metals, as on Co₂MnSi and Co₂FeSi, and we have no test of one spin's gap against measurement."}}, "run_times": {"this_property": ["HSE06 single point with band energies, 2 runs (12 atoms, 108 k-points, bands at 15 k-points, spin-polarised): 7.0 to 8.5 min each on 16 vCPUs (Intel Xeon).", "PBEsol+U single point, 3 runs (12 atoms, 32 k-points, spin-polarised): 16 to 26 s each on 4 vCPUs (Intel Xeon), summing to 62 s.", "PBEsol+U search for the lowest filling of the orbitals (12 atoms, 32 k-points, spin-polarised, light settings): 3.1 min on 4 vCPUs (Intel Xeon).", "Together these used 4.4 vCPU-hours."]}}